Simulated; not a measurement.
{"subject": "Diffusion of Pd along the coincidence interface of Cu(111) with Ta-terminated WC-type TaN(0001)", "series": ["Solutes and the host's own atoms diffusing along the coincidence interface of Cu(111) with Ta-terminated WC-type TaN(0001), in which the moving element changes", "Diffusion of Pd along interfaces of Cu (fcc), in which the liner or cap changes"], "method": "Plane-wave PAW r²SCAN, at a cutoff of 510 eV, with no spin–orbit coupling, zero-point energy, tunnelling or entropy. The periodic cell has 147 sites and one defect, 8.8 Å from its images. Its size is fixed, as are the atoms at its second interface, 14.7 Å away through the Cu and 11.0 Å on the other side. The perfect crystal's cell has 108 sites, and meshes that are about as dense. A learned potential proposed the defect's forms and the hops between them, some of several atoms at once, from 4.5 Å into the Cu, where heights are negative, to 1.0 Å beyond the interface. The guest wasn't tried on the sites of the TaN or inside that, where it may lie lower. An optimiser of ours then relaxed on r²SCAN's forces the forms that might be lowest, and the forms and saddles of the lowest routes, aiming at 0.03 eV/Å, on 6 k-points and with a Gaussian smearing of 0.25 eV. Those runs had no spin. It passed by those of the host's hops that the potential, corrected by the case's DFT results, put about 0.3 eV or more under their route's top. Hops in which atoms pass from site to site in a ring round the cell were left out. Each relaxed hop was traced from end to end, in steps that move no atom by more than about 1 Å, so a short one may have no points but its ends and its top. No frequencies were calculated. Each energy is a single point on 33 k-points, with a search for lower electronic states, extrapolated from a smearing of 0.15 eV. There the program solves a few k-points and interpolates to the rest, and the search's trials take a coarser mesh. The other methods are such single points on r²SCAN's deciding structures, on 33 k-points, scaled to their own volume of Cu: PBEsol (480 eV, lengths × 0.9964) and RPBE (480 eV, lengths × 1.0269). Lengths, charges and moments are r²SCAN's. A route is a chain of hops that carries Pd on without end, at least partly along the named direction, and its migration barrier is its highest point over that defect's lowest form. A guest and its vacancy or extra atom travel together, within about half the cell's width, so routes on which they part are left out. Each activation energy counts from the lowest state in its own cell, so where the interface binds the mover it can have a higher one than the crystal and still carry more. An activation energy adds the cost of forming that defect from the lowest state of Pd in the same cell, with the host's atoms taken from or given to the perfect crystal.", "known_errors": "In random cases without a gap, a second search, twice as hard and on another potential, changed the easiest direction's value by 0.03 eV on average (2% of the mean value), and by over 0.1 eV in 4 of 32, and the other direction's by 0.02 eV on average (1% of the mean value), and by over 0.1 eV in 3 of 32. In tests, mostly of metals' grain boundaries, a new search in a cell of about twice the area changed the easiest direction's value by 0.15 eV on average (8% of the mean value), and by over 0.1 eV in 7 of 12, and the other direction's by 0.13 eV on average (6% of the mean value), and by over 0.1 eV in 3 of 11. One ordered boundary or interface at 0 K isn't a real one, which is more disordered and has many routes.", "lab_check": "This sort missed its lab check, of activation energies along wires' interfaces. Differences between liners or caps were off by 0.39 eV, or 128% of their measured size. Real liners and caps are often amorphous, and ours are crystals.", "clean_interface": {"method": "r²SCAN", "surface_cells_of_wire_and_partner": [4, 3], "angle_between_their_shortest_lattice_vectors_deg": 30.0, "wire_strain_percent": 0, "partner_principal_strains_percent": [-0.6, -0.6], "wire_thickness_A": 14.7, "partner_thickness_A": 11.0, "wire_atoms_in_a_full_layer": 12, "wire_atoms_added_at_the_interface": 0, "wires_outer_layers": [{"atoms": 12, "spacing_from_the_partners_first_layer_A": 2.31}], "pairs_across_the_interface": {"Cu-N": {"shortest_A": 3.84}, "Cu-Ta": {"shortest_A": 2.54, "within_3.62_A": {"pairs_per_nm2": 54.2, "mean_A": 2.9}}}, "work_of_separation_J_m2": 3.86, "work_of_parting_one_layer_within_the_wire_J_m2": 3.1, "found_by": "learned potentials' searches over translations and the number of the wire's atoms, with the lowest forms relaxed in r²SCAN. The orientation and termination were chosen, and the interface was kept sharp."}, "in_the_perfect_crystal": [{"defect": "Pd on a site", "searched": {"PET-MAD": {"starts": 5, "forms": 1}, "r²SCAN": {"forms": 1}}, "forms": [{"form": "A", "Pd": {"neighbours_A": {"Cu": [2.57, 2.57, 2.57, 2.57, 2.57, 2.57, 2.57, 2.57, 2.57, 2.57, 2.57, 2.58]}, "next_atom_beyond_those_A": 3.57, "Voronoi_volume_A3": 12.0, "from_the_nearest_Cu_site_A": 0.0, "Bader_charge_e": -0.41}, "over_the_lowest_form_eV": {"r²SCAN": 0.0}}], "lowest_form_over_the_lowest_state_of_Pd_here_eV": {"r²SCAN": 0.0, "PBEsol": 0.0, "RPBE": 0.0}}, {"defect": "Pd in place of Cu, with one Cu vacancy", "searched": {"PET-MAD": {"starts": 20, "forms": 6, "paths": 8}, "r²SCAN": {"forms": 6, "paths": 2}}, "forms": [{"form": "A", "Pd": {"neighbours_A": {"Cu": [2.53, 2.54, 2.54, 2.54, 2.56, 2.56, 2.59, 2.6, 2.6, 2.6, 2.62]}, "next_atom_beyond_those_A": 3.48, "Voronoi_volume_A3": 13.0, "from_the_nearest_Cu_site_A": 0.08, "Bader_charge_e": -0.4}, "emptiest_Cu_site_before_it_was_emptied": {"neighbours_A": {"Cu": [2.53, 2.53, 2.53, 2.53, 2.53, 2.53, 2.53, 2.53, 2.53, 2.53, 2.53, 2.53]}, "next_atom_beyond_those_A": 3.58, "Voronoi_volume_A3": 11.4}, "nearest_atom_to_that_site_now_A": 2.44, "Pd_to_that_A": 2.44, "over_the_lowest_form_eV": {"r²SCAN": 0.0}}, {"form": "B", "Pd": {"neighbours_A": {"Cu": [2.57, 2.57, 2.57, 2.57, 2.57, 2.57, 2.57, 2.58, 2.58, 2.58, 2.58, 2.58]}, "next_atom_beyond_those_A": 3.57, "Voronoi_volume_A3": 12.1, "from_the_nearest_Cu_site_A": 0.01, "Bader_charge_e": -0.41}, "emptiest_Cu_site_before_it_was_emptied": {"neighbours_A": {"Cu": [2.53, 2.53, 2.53, 2.53, 2.53, 2.53, 2.53, 2.53, 2.53, 2.53, 2.53, 2.53]}, "next_atom_beyond_those_A": 3.58, "Voronoi_volume_A3": 11.4}, "nearest_atom_to_that_site_now_A": 2.48, "Pd_to_that_A": 6.68, "over_the_lowest_form_eV": {"r²SCAN": 0.02}}, {"form": "C", "Pd": {"neighbours_A": {"Cu": [2.56, 2.56, 2.56, 2.56, 2.57, 2.57, 2.57, 2.57, 2.57, 2.57, 2.57, 2.57]}, "next_atom_beyond_those_A": 3.57, "Voronoi_volume_A3": 12.0, "from_the_nearest_Cu_site_A": 0.01, "Bader_charge_e": -0.43}, "emptiest_Cu_site_before_it_was_emptied": {"neighbours_A": {"Cu": [2.53, 2.53, 2.53, 2.53, 2.53, 2.53, 2.53, 2.53, 2.53, 2.53, 2.53, 2.53]}, "next_atom_beyond_those_A": 3.58, "Voronoi_volume_A3": 11.4}, "nearest_atom_to_that_site_now_A": 2.5, "Pd_to_that_A": 3.57, "over_the_lowest_form_eV": {"r²SCAN": 0.04}}], "lowest_form_over_the_lowest_state_of_Pd_here_eV": {"r²SCAN": 1.12, "PBEsol": 1.23, "RPBE": 0.98}, "main_hops": [{"hop": 1, "between_forms": ["A", "A"], "atoms_that_move_A": [["Pd", 2.36]], "Pd_at_the_top": {"neighbours_A": {"Cu": [2.42, 2.42, 2.42, 2.42, 2.74, 2.74, 2.74, 2.74]}, "next_atom_beyond_those_A": 3.29, "Voronoi_volume_A3": 15.0, "Bader_charge_e": -0.29}, "top_over_its_two_ends_eV": {"r²SCAN": [0.95, 0.95]}, "top_over_the_lowest_form_eV": {"r²SCAN": 0.95}}], "lowest_route_in_any_direction": {"hops_in_a_repeat": 5, "repeat_A": 2.53, "highest_hop": 1, "migration_barrier_eV": {"r²SCAN": 0.95, "PBEsol": 0.98, "RPBE": 0.84}}}, {"defect": "Pd as an interstitial, or on a site beside an interstitial Cu atom", "not_calculated": "The learned potential put this defect's forms, and any routes that it found, over 1 eV above another's."}], "at_the_interface": [{"defect": "Pd on a site", "searched": {"PET-MAD": {"starts": 20, "forms": 5}, "r²SCAN": {"forms": 2}}, "forms": [{"form": "A", "Pd": {"height_A": -1.1, "neighbours_A": {"Cu": [2.43, 2.57, 2.57, 2.59, 2.62, 2.62, 2.63, 2.7, 2.74], "Ta": [2.52, 3.05, 3.06]}, "next_atom_beyond_those_A": 3.45, "Voronoi_volume_A3": 13.3, "from_the_nearest_Cu_site_A": 0.08, "Bader_charge_e": -0.64}, "over_the_lowest_form_eV": {"r²SCAN": 0.0}}], "lowest_form_over_the_lowest_state_of_Pd_here_eV": {"r²SCAN": 0.0, "PBEsol": 0.0, "RPBE": 0.0}}, {"defect": "Pd in place of Cu, with one Cu vacancy", "searched": {"PET-MAD": {"starts": 96, "forms": 69, "paths": 117}, "r²SCAN": {"forms": 14, "paths": 9, "further_tops_looked_at": 5}}, "forms": [{"form": "A", "Pd": {"height_A": -0.99, "neighbours_A": {"Cu": [2.52, 2.53, 2.54, 2.7, 2.72, 2.98, 3.02, 3.08, 3.11, 3.22, 3.25], "Ta": [2.61, 2.79, 2.83]}, "next_atom_beyond_those_A": 3.62, "Voronoi_volume_A3": 15.0, "from_the_nearest_Cu_site_A": 0.51, "Bader_charge_e": -0.64}, "emptiest_Cu_site_before_it_was_emptied": {"height_A": -1.12, "neighbours_A": {"Cu": [2.36, 2.36, 2.36, 2.57, 2.57, 2.57, 2.7, 2.7, 2.7], "Ta": [2.82, 2.82, 2.82]}, "next_atom_beyond_those_A": 3.6, "Voronoi_volume_A3": 12.3}, "nearest_atom_to_that_site_now_A": 1.75, "Pd_to_that_A": 1.88, "over_the_lowest_form_eV": {"r²SCAN": 0.0}}, {"form": "B", "Pd": {"height_A": -1.03, "neighbours_A": {"Cu": [2.53, 2.55, 2.56, 2.65, 2.67, 2.72, 2.73, 2.85, 2.9], "Ta": [2.59, 2.79, 3.0]}, "next_atom_beyond_those_A": 3.35, "Voronoi_volume_A3": 14.0, "from_the_nearest_Cu_site_A": 0.41, "Bader_charge_e": -0.66}, "emptiest_Cu_site_before_it_was_emptied": {"height_A": -1.16, "neighbours_A": {"Cu": [2.36, 2.48, 2.54, 2.54, 2.54, 2.55, 2.55, 2.61, 2.7], "Ta": [2.54]}, "next_atom_beyond_those_A": 3.12, "Voronoi_volume_A3": 12.6}, "nearest_atom_to_that_site_now_A": 1.34, "Pd_to_that_A": 3.7, "host_atoms_well_off_their_sites": 1, "over_the_lowest_form_eV": {"r²SCAN": 0.01}}, {"form": "C", "Pd": {"height_A": -1.1, "neighbours_A": {"Cu": [2.46, 2.47, 2.59, 2.61, 2.63, 2.75, 2.84, 2.86, 3.18], "Ta": [2.55, 2.83, 3.2]}, "next_atom_beyond_those_A": 3.59, "Voronoi_volume_A3": 14.2, "from_the_nearest_Cu_site_A": 0.41, "Bader_charge_e": -0.64}, "emptiest_Cu_site_before_it_was_emptied": {"height_A": -1.12, "neighbours_A": {"Cu": [2.36, 2.36, 2.36, 2.57, 2.57, 2.57, 2.7, 2.7, 2.7], "Ta": [2.82, 2.82, 2.82]}, "next_atom_beyond_those_A": 3.6, "Voronoi_volume_A3": 12.3}, "nearest_atom_to_that_site_now_A": 1.46, "Pd_to_that_A": 3.99, "host_atoms_well_off_their_sites": 3, "over_the_lowest_form_eV": {"r²SCAN": 0.1}}, {"form": "D", "Pd": {"height_A": -1.08, "neighbours_A": {"Cu": [2.41, 2.51, 2.52, 2.54, 2.59, 2.67, 2.69, 2.82], "Ta": [2.59, 2.84]}, "next_atom_beyond_those_A": 3.19, "Voronoi_volume_A3": 13.6, "from_the_nearest_Cu_site_A": 0.43, "Bader_charge_e": -0.67}, "emptiest_Cu_site_before_it_was_emptied": {"height_A": -1.12, "neighbours_A": {"Cu": [2.36, 2.36, 2.36, 2.57, 2.57, 2.57, 2.7, 2.7, 2.7], "Ta": [2.82, 2.82, 2.82]}, "next_atom_beyond_those_A": 3.6, "Voronoi_volume_A3": 12.3}, "nearest_atom_to_that_site_now_A": 1.47, "Pd_to_that_A": 2.88, "host_atoms_well_off_their_sites": 3, "over_the_lowest_form_eV": {"r²SCAN": 0.25}}, {"form": "E", "Pd": {"height_A": -1.12, "neighbours_A": {"Cu": [2.45, 2.45, 2.45, 2.61, 2.62, 2.62, 2.79, 2.79, 2.79], "Ta": [2.83, 2.83, 2.83]}, "next_atom_beyond_those_A": 3.62, "Voronoi_volume_A3": 13.3, "from_the_nearest_Cu_site_A": 1.47, "Bader_charge_e": -0.65}, "emptiest_Cu_site_before_it_was_emptied": {"height_A": -1.16, "neighbours_A": {"Cu": [2.36, 2.48, 2.54, 2.54, 2.54, 2.55, 2.55, 2.61, 2.7], "Ta": [2.54]}, "next_atom_beyond_those_A": 3.12, "Voronoi_volume_A3": 12.6}, "nearest_atom_to_that_site_now_A": 1.48, "Pd_to_that_A": 1.48, "host_atoms_well_off_their_sites": 7, "over_the_lowest_form_eV": {"r²SCAN": 0.5}}], "lowest_form_over_the_lowest_state_of_Pd_here_eV": {"r²SCAN": 0.59, "PBEsol": 0.65, "RPBE": 0.51}, "main_hops": [{"hop": 1, "between_forms": ["one that isn't listed", "A"], "atoms_that_move_A": [["Cu", 2.23], ["Cu", 1.81]], "Cu_at_the_top": {"height_A": -1.14, "neighbours_A": {"Cu": [2.33, 2.35, 2.36, 2.51, 2.65, 2.88], "Ta": [2.55, 2.92]}, "next_atom_beyond_those_A": 2.98, "Voronoi_volume_A3": 14.4, "Bader_charge_e": -0.18}, "top_over_the_lowest_form_eV": {"r²SCAN": 0.66}}, {"hop": 2, "between_forms": ["one that isn't listed", "one that isn't listed"], "atoms_that_move_A": [["Cu", 1.88], ["Cu", 1.84], ["Cu", 1.18], ["Cu", 0.99], ["Cu", 0.98], ["Pd", 0.85]], "Pd_at_the_top": {"height_A": -1.13, "neighbours_A": {"Cu": [2.41, 2.48, 2.52, 2.54, 2.6, 2.65, 2.67, 2.78], "Ta": [2.65, 2.81]}, "next_atom_beyond_those_A": 3.21, "Voronoi_volume_A3": 13.7, "Bader_charge_e": -0.61}, "top_over_the_lowest_form_eV": {"r²SCAN": 0.75}}, {"hop": 3, "between_forms": ["E", "D"], "atoms_that_move_A": [["Cu", 1.25], ["Pd", 1.11], ["Cu", 1.03], ["Cu", 0.93]], "Pd_at_the_top": {"height_A": -1.1, "neighbours_A": {"Cu": [2.44, 2.47, 2.53, 2.58, 2.61, 2.64, 2.78, 2.81], "Ta": [2.71, 2.74]}, "next_atom_beyond_those_A": 3.15, "Voronoi_volume_A3": 14.1, "Bader_charge_e": -0.62}, "top_over_its_two_ends_eV": {"r²SCAN": [0.26, 0.52]}, "top_over_the_lowest_form_eV": {"r²SCAN": 0.76}}], "lowest_route_along_[-101]": {"highest_hop": 3, "migration_barrier_eV": {"r²SCAN": 0.76, "PBEsol": 0.81, "RPBE": 0.6}}, "lowest_route_along_[1-21]": {"highest_hop": 3, "migration_barrier_eV": {"r²SCAN": 0.76, "PBEsol": 0.81, "RPBE": 0.6}}}, {"defect": "Pd as an interstitial, or on a site beside an interstitial Cu atom", "no_result": "No form of it was relaxed at the interface in an otherwise unchanged host."}], "result": {"in the perfect crystal": {"carried_in_r²SCAN_by": "Pd in place of Cu, with one Cu vacancy", "activation_energy_eV": {"r²SCAN": 2.07, "PBEsol": 2.21, "RPBE": 1.82}}, "along [-101]": {"carried_in_r²SCAN_by": "Pd in place of Cu, with one Cu vacancy", "activation_energy_eV": {"r²SCAN": 1.36, "PBEsol": 1.46, "RPBE": 1.11}}, "along [1-21]": {"carried_in_r²SCAN_by": "Pd in place of Cu, with one Cu vacancy", "activation_energy_eV": {"r²SCAN": 1.36, "PBEsol": 1.46, "RPBE": 1.11}}, "segregation_energy_eV_negative_if_bound": {"r²SCAN": -0.18, "PBEsol": -0.22, "RPBE": -0.22}, "easiest_top_over_the_lowest_state_in_the_perfect_crystal_eV": {"r²SCAN": 1.18, "PBEsol": 1.24, "RPBE": 0.89}, "easiest_direction_less_the_perfect_crystal_eV": {"r²SCAN": -0.71, "PBEsol": -0.75, "RPBE": -0.71}, "agreement": "The methods agree on the sign. In r²SCAN, PBEsol and RPBE the activation energy is lower along the interface. They span 0.04 eV, or 5% of the largest.", "with_the_segregation_energy_counted": {"about": "That difference plus the segregation energy is the change in the activation energy of the flux of Pd, while it's dilute and in equilibrium with the perfect crystal. A strongly bound one soon fills its sites, and then gains less.", "easiest_direction_less_the_perfect_crystal_eV": {"r²SCAN": -0.89, "PBEsol": -0.96, "RPBE": -0.93}, "agreement": "The methods agree on the sign. In r²SCAN, PBEsol and RPBE that flux has a lower activation energy along the interface. They span 0.07 eV, or 7% of the largest."}, "log10_rates": {"about": "The common logarithm of (kT/h) exp(−E/kT), per second, with that activation energy as E. The prefactor is assumed, and entropies and correlation are left out, so it may be off by a few powers of ten.", "at_100_C": {"easiest direction": {"r²SCAN": -5.5, "PBEsol": -6.8, "RPBE": -2.1, "spread": 4.7}, "perfect crystal": {"r²SCAN": -15.1, "PBEsol": -17.0, "RPBE": -11.7, "spread": 5.3}}, "at_400_C": {"easiest direction": {"r²SCAN": 3.0, "PBEsol": 2.2, "RPBE": 4.8, "spread": 2.6}, "perfect crystal": {"r²SCAN": -2.4, "PBEsol": -3.4, "RPBE": -0.5, "spread": 2.9}}}}, "structures": {"of": "Pd in place of Cu, with one Cu vacancy, at the interface, relaxed in r²SCAN", "cell_A": [[7.5849, 4.3791, 0.0], [-7.5849, 4.3791, 0.0], [0.0, 0.0, 25.7241]], "interface_at_z_A": 12.86, "symbols": "N N N Ta Ta Ta N N N Ta Ta Ta N N N Ta Ta Ta Cu Cu Cu Cu Cu Cu Cu Cu Cu Cu Cu Cu Ta Ta Ta N N N Ta Ta Ta N N N Ta Ta Ta Ta Ta Ta N N N Ta Ta Ta N N N Ta Ta Ta Ta Ta Ta N N N Ta Ta Ta N N N Ta Ta Ta Cu Cu Cu Cu Cu Cu Cu Cu Cu Cu Cu Cu Cu Cu Cu Cu Cu Cu Cu Cu Cu Cu Cu Cu Cu Cu Cu Cu Cu Cu Cu Cu Cu Cu Cu Cu Cu Cu Cu Cu Cu Cu Cu Cu Cu Cu Cu Cu Cu Cu Cu Cu Cu Cu Cu Cu Cu Cu Cu Cu Cu Cu Cu Cu Cu Cu Cu Cu Cu Cu Pd", "lowest_form_A": [[2.48, 4.38, 21.23], [2.49, 1.46, 21.23], [-0.05, 2.93, 21.23], [1.62, 0.02, 22.7], [4.19, 1.46, 22.7], [1.63, 2.9, 22.7], [-0.05, 8.76, 21.23], [-0.04, 5.84, 21.23], [-2.58, 7.31, 21.23], [-0.9, 4.4, 22.7], [1.66, 5.84, 22.7], [-0.9, 7.28, 22.7], [5.01, 8.76, 21.23], [5.01, 5.84, 21.23], [2.48, 7.31, 21.23], [4.15, 4.4, 22.7], [6.72, 5.84, 22.7], [4.15, 7.28, 22.7], [0.8, 1.46, 24.98], [-0.38, 3.5, 25.01], [2.15, 3.8, 25.01], [3.15, 1.46, 25.01], [-1.73, 5.84, 24.98], [-2.91, 7.88, 25.01], [-0.38, 8.18, 25.01], [0.62, 5.84, 25.01], [3.32, 5.84, 24.98], [2.14, 7.88, 25.01], [4.68, 8.18, 25.01], [5.68, 5.84, 25.01], [1.62, 0.01, 13.97], [4.19, 1.46, 14.01], [1.62, 2.9, 13.99], [2.48, 4.38, 15.49], [2.48, 1.46, 15.47], [-0.05, 2.92, 15.47], [1.64, 0.0, 16.89], [4.16, 1.46, 16.91], [1.64, 2.92, 16.9], [5.01, 0.0, 18.36], [2.48, 1.46, 18.35], [-0.05, 2.92, 18.35], [1.64, 0.0, 19.8], [4.17, 1.46, 19.8], [1.64, 2.92, 19.8], [-0.9, 4.4, 14.02], [1.65, 5.85, 14.03], [-0.91, 7.28, 14.01], [-0.05, 8.76, 15.46], [-0.04, 5.84, 15.49], [-2.58, 7.3, 15.49], [-0.89, 4.38, 16.91], [1.64, 5.84, 16.91], [-0.89, 7.3, 16.91], [2.48, 4.38, 18.36], [-0.05, 5.84, 18.36], [-2.58, 7.3, 18.36], [-0.89, 4.38, 19.8], [1.64, 5.84, 19.8], [-0.89, 7.3, 19.8], [4.16, 4.39, 14.04], [6.7, 5.84, 13.96], [4.16, 7.29, 14.04], [5.01, 8.76, 15.49], [5.01, 5.84, 15.49], [2.48, 7.31, 15.48], [4.16, 4.38, 16.92], [6.69, 5.84, 16.89], [4.16, 7.3, 16.91], [7.54, 4.38, 18.35], [5.01, 5.84, 18.36], [2.48, 7.3, 18.36], [4.17, 4.38, 19.8], [6.69, 5.84, 19.8], [4.17, 7.3, 19.8], [2.04, 0.71, 1.38], [0.84, 2.92, 1.37], [3.33, 2.93, 1.36], [4.58, 0.77, 1.37], [3.33, 0.01, 3.44], [2.07, 2.19, 3.44], [-0.45, 2.21, 3.45], [0.8, 0.01, 3.45], [0.81, 1.47, 5.53], [-0.45, 3.67, 5.51], [2.07, 3.66, 5.51], [3.34, 1.47, 5.5], [2.09, 0.76, 7.6], [0.8, 2.94, 7.59], [3.34, 2.93, 7.56], [4.61, 0.74, 7.57], [3.36, -0.02, 9.67], [2.06, 2.26, 9.65], [-0.46, 2.17, 9.68], [0.88, 0.02, 9.7], [3.18, 1.34, 11.7], [0.86, 1.55, 11.73], [-0.28, 3.58, 11.7], [-0.49, 5.08, 1.37], [-1.69, 7.3, 1.37], [0.8, 7.31, 1.37], [2.05, 5.15, 1.37], [0.8, 4.39, 3.44], [-0.46, 6.58, 3.44], [-2.98, 6.59, 3.44], [-1.73, 4.39, 3.44], [-1.72, 5.86, 5.5], [-2.98, 8.05, 5.5], [-0.46, 8.04, 5.52], [0.82, 5.86, 5.51], [-0.44, 5.14, 7.56], [-1.73, 7.32, 7.58], [0.82, 7.32, 7.58], [2.08, 5.12, 7.57], [0.83, 4.43, 9.65], [-0.49, 6.65, 9.63], [-3.0, 6.54, 9.63], [-1.66, 4.4, 9.61], [-0.41, 8.35, 11.75], [0.58, 6.04, 11.72], [-1.69, 5.8, 11.72], [-2.85, 7.76, 11.76], [4.57, 5.08, 1.37], [3.37, 7.3, 1.37], [5.86, 7.3, 1.37], [7.11, 5.15, 1.37], [5.86, 4.39, 3.44], [4.6, 6.57, 3.44], [2.07, 6.59, 3.44], [3.32, 4.39, 3.44], [3.34, 5.85, 5.51], [2.08, 8.05, 5.52], [4.61, 8.04, 5.51], [5.88, 5.85, 5.51], [4.62, 5.14, 7.57], [3.34, 7.31, 7.58], [5.88, 7.32, 7.58], [7.14, 5.11, 7.61], [5.86, 4.42, 9.69], [4.59, 6.62, 9.64], [2.07, 6.54, 9.64], [3.42, 4.41, 9.6], [4.83, 8.16, 11.73], [5.07, 5.75, 11.86], [2.52, 7.48, 11.85], [2.35, 4.24, 11.87]], "top_of_the_easiest_route_A": [[2.48, 4.38, 21.23], [2.49, 1.46, 21.23], [-0.05, 2.93, 21.23], [1.62, 0.02, 22.7], [4.19, 1.46, 22.7], [1.63, 2.9, 22.7], [-0.05, 8.76, 21.23], [-0.04, 5.84, 21.23], [-2.58, 7.31, 21.23], [-0.9, 4.4, 22.7], [1.66, 5.84, 22.7], [-0.9, 7.28, 22.7], [5.01, 8.76, 21.23], [5.01, 5.84, 21.23], [2.48, 7.31, 21.23], [4.15, 4.4, 22.7], [6.72, 5.84, 22.7], [4.15, 7.28, 22.7], [0.8, 1.46, 24.98], [-0.38, 3.5, 25.01], [2.15, 3.8, 25.01], [3.15, 1.46, 25.01], [-1.73, 5.84, 24.98], [-2.91, 7.88, 25.01], [-0.38, 8.18, 25.01], [0.62, 5.84, 25.01], [3.32, 5.84, 24.98], [2.14, 7.88, 25.01], [4.68, 8.18, 25.01], [5.68, 5.84, 25.01], [1.61, 0.0, 14.03], [4.13, 1.47, 14.05], [1.66, 2.96, 14.01], [2.48, 4.4, 15.51], [2.46, 1.47, 15.49], [-0.05, 2.94, 15.45], [1.62, 0.01, 16.91], [4.16, 1.46, 16.92], [1.63, 2.93, 16.91], [5.0, 0.0, 18.35], [2.47, 1.47, 18.36], [-0.06, 2.92, 18.35], [1.63, 0.0, 19.8], [4.16, 1.46, 19.8], [1.63, 2.92, 19.8], [-0.9, 4.41, 14.0], [1.63, 5.86, 14.07], [-0.94, 7.29, 13.98], [-0.07, 8.77, 15.46], [-0.07, 5.85, 15.49], [-2.59, 7.31, 15.5], [-0.9, 4.39, 16.9], [1.63, 5.85, 16.92], [-0.9, 7.31, 16.9], [2.47, 4.38, 18.36], [-0.06, 5.85, 18.36], [-2.58, 7.31, 18.36], [-0.89, 4.38, 19.8], [1.63, 5.84, 19.81], [-0.89, 7.3, 19.8], [4.14, 4.39, 14.05], [6.71, 5.87, 13.92], [4.13, 7.29, 13.98], [4.99, 8.76, 15.47], [5.01, 5.86, 15.46], [2.47, 7.31, 15.5], [4.16, 4.39, 16.92], [6.69, 5.85, 16.88], [4.16, 7.31, 16.9], [7.53, 4.39, 18.35], [5.01, 5.85, 18.35], [2.48, 7.31, 18.36], [4.16, 4.38, 19.81], [6.69, 5.84, 19.8], [4.16, 7.3, 19.8], [2.07, 0.68, 1.37], [0.86, 2.9, 1.37], [3.35, 2.9, 1.36], [4.61, 0.75, 1.37], [3.39, -0.04, 3.43], [2.12, 2.15, 3.44], [-0.41, 2.16, 3.46], [0.85, -0.03, 3.45], [0.88, 1.42, 5.54], [-0.38, 3.6, 5.54], [2.13, 3.59, 5.52], [3.42, 1.4, 5.49], [2.17, 0.68, 7.56], [0.89, 2.86, 7.65], [3.44, 2.85, 7.54], [4.72, 0.64, 7.53], [3.46, -0.14, 9.54], [2.24, 2.15, 9.65], [-0.34, 2.06, 9.9], [1.0, -0.07, 9.69], [3.66, 0.33, 11.82], [1.51, 1.39, 11.79], [0.33, 3.47, 11.84], [-0.46, 5.06, 1.38], [-1.66, 7.28, 1.37], [0.83, 7.28, 1.37], [2.08, 5.13, 1.38], [0.85, 4.34, 3.45], [-0.4, 6.54, 3.44], [-2.93, 6.54, 3.43], [-1.68, 4.34, 3.44], [-1.64, 5.79, 5.49], [-2.91, 7.98, 5.49], [-0.38, 7.99, 5.52], [0.88, 5.8, 5.51], [-0.35, 5.06, 7.59], [-1.61, 7.24, 7.55], [0.92, 7.25, 7.58], [2.16, 5.04, 7.56], [0.95, 4.34, 9.69], [-0.36, 6.55, 9.64], [-2.85, 6.43, 9.54], [-1.55, 4.3, 9.65], [-0.25, 8.45, 11.79], [0.38, 5.91, 11.83], [-1.83, 5.69, 11.73], [-2.47, 9.61, 11.78], [4.6, 5.06, 1.37], [3.4, 7.27, 1.37], [5.88, 7.28, 1.36], [7.14, 5.13, 1.38], [5.91, 4.35, 3.44], [4.66, 6.52, 3.44], [2.12, 6.54, 3.44], [3.37, 4.34, 3.44], [3.41, 5.78, 5.49], [2.15, 7.98, 5.5], [4.68, 7.96, 5.5], [5.95, 5.79, 5.53], [4.71, 5.04, 7.56], [3.44, 7.2, 7.55], [5.97, 7.22, 7.62], [7.24, 5.05, 7.65], [5.96, 4.28, 9.67], [4.71, 6.48, 9.66], [2.18, 6.45, 9.64], [3.49, 4.31, 9.59], [5.55, 7.56, 11.76], [2.57, 4.97, 11.8], [2.15, 7.41, 11.85], [3.87, 2.9, 11.77]]}, "run_times": ["search for forms and paths on the learned potential PET-MAD, 16 runs (107 to 148 atoms): 1 to 4,101 s each on 8 vCPUs (AMD EPYC, Intel Xeon).", "search for forms and paths on the learned potential PET-MAD, 3 runs (146 to 148 atoms): 2 to 2,522 s each on 16 vCPUs (AMD EPYC).", "force constants on the learned potential PET-MAD, from which DFT's optimiser starts, 14 runs (146 to 148 atoms): 48 to 258 s each on 8 vCPUs (AMD EPYC, Intel Xeon).", "r²SCAN relaxations of forms, paths and saddles in the DFT code, 18 runs (146 to 148 atoms): 22 to 176 s each on one H100.", "r²SCAN single point, with a search for lower electronic states, in the DFT code, 15 runs (107 to 147 atoms): 36 to 75 s each on one H100.", "PBEsol stresses of the perfect crystal, for its lattice, in the DFT code (1 atoms): 4 s on 16 vCPUs (AMD EPYC).", "PBEsol single point, with a search for lower electronic states, in the DFT code, 10 runs (107 to 147 atoms): 23 to 60 s each on one H100.", "RPBE stresses of the perfect crystal, for its lattice, in the DFT code (1 atoms): 5 s on 16 vCPUs (AMD EPYC).", "RPBE single point, with a search for lower electronic states, in the DFT code, 10 runs (107 to 147 atoms): 24 to 43 s each on one H100.", "r²SCAN single point, with a search for lower electronic states, in the DFT code (147 atoms): 59 s on one H200.", "PBEsol single point, with a search for lower electronic states, in the DFT code (147 atoms): 34 s on one H200.", "RPBE single point, with a search for lower electronic states, in the DFT code (147 atoms): 35 s on one H200.", "r²SCAN relaxations of forms, paths and saddles in the DFT code, 8 runs (107 to 108 atoms): 145 to 521 s each on 8 vCPUs (AMD EPYC, AMD EPYC 9755, Intel Xeon)."]}